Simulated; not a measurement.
{"material": "amorphous Si₃₀Ge₂₈Se₃₇Te₅", "family": "infrared chalcogenide glasses", "design": {"base": "Se", "second": "Te", "second_percent": 5, "third": "Si", "third_percent": 30, "fourth": "Ge", "fourth_percent": 28}, "nominal_atomic_percent": {"Ge": 28.0, "Se": 37.0, "Si": 30.0, "Te": 5.0}, "method": "One cell of this glass, which learned potentials quenched from the melt and DFT then relaxed. One cell's values scatter about the glass's. The melts were cooled under a load, which was chosen to bring six trial glasses near their measured densities. So fast a quench leaves more disorder than a real glass has, and the composition may really crystallise or unmix. VASP then calculated the cells in r²SCAN+rVV10 at one k-point, without spin. A cell counts as relaxed if no force is over 0.15 eV/Å. A learned potential proposes how the ions follow a strain or a field, and directions in which it slides are pinned. That can leave one cell's modulus a fifth too high. The moduli are Voigt's averages, an upper bound. Neighbours are counted within 0.4 Å of the sum of their covalent radii but not across four-membered rings, and their means are over the atoms. The mean bond length averages each kind of bond's median. The formation energy is from the elements' crystals and molecules, whose runs had their own cutoff and k-meshes, with no correction. The electrons' responses are plain r²SCAN's. The spectrum is of independent electrons on a finer mesh, with the empty bands raised by HSE06's shift. Tauc's line is fitted where α is 100,000 to 400,000 per cm. The index is at 1550 nm, from that spectrum alone. The index leaves out the defects' absorption, below the Tauc gap or under 0.25 eV in r²SCAN. A nearly gapless cell's index can be a fifth from the others'.", "check_against_measurements": {"summary": "Against measurements on chalcogenide films and glasses, this method's mean error, and its root-mean-square error in a change, were: density 3% low and 4% (32 cases, and 1 with no value); Young's modulus 14% low and 20% (32 cases); index 7% high and 11% (18 cases); dielectric constant κ 4% high and 24% (8 cases, and 2 with no value); Tauc gap 22% low and 29% (27 cases). Over amorphous materials of all sorts, they were 1% high and 2% for 50 bond lengths, and 1% high and 13% for 53 coordination numbers. Between like materials the Tauc gap did no better than predicting no change. There were too few cases to judge dielectric constant κ. No formation energy or thermal conductivity was compared.", "properties": {"density": {"bar": "met", "least_change_taken_as_resolved": "10%"}, "Young's modulus": {"bar": "missed, with an error in a change of 20%, against a bar of 13% and 44% for predicting no change", "least_change_taken_as_resolved": "22%"}, "refractive index": {"bar": "missed, with an error in a change of 11%, against a bar of 3.5% and 22% for predicting no change", "least_change_taken_as_resolved": "13%"}, "mean bond length": {"bar": "missed, with an error in a change of 2.7% among films, against a bar of 2% and 22% for predicting no change", "least_change_taken_as_resolved": "4%"}, "mean coordination number": {"bar": "missed, with an error in a change of 13% (15% among films), against a bar of 10% and 69% for predicting no change", "least_change_taken_as_resolved": "17%"}}, "failed": {"Tauc gap, between like materials": "an error in a change of 29%, against a bar of 9% and 24% for predicting no change"}}, "atoms_in_the_cell": {"Ge": 28, "Se": 37, "Si": 30, "Te": 5}, "density_g_per_cm3": 4.0, "youngs_modulus_gpa": 34.704, "mean_coordination": 3.12, "mean_bond_length_angstrom": 2.411, "formation_energy_ev_per_atom": -0.111, "static_dielectric_constant": 11.987, "refractive_index": 3.039, "tauc_gap_ev": 1.37, "bulk_modulus_gpa": 21.374, "shear_modulus_gpa": 14.114, "electronic_dielectric_constant": 8.539, "hse06_gap_between_levels_at_gamma_ev": 1.348, "failures": [], "structure_from_the_learned_potential": {"cubic_cell_side_angstrom": 13.862, "positions_angstrom": {"Ge": [[13.781, 0.665, 9.348], [5.191, 10.15, 10.426], [6.287, 1.705, 6.237], [10.389, 13.641, 1.126], [10.811, 12.714, 11.555], [13.652, 9.276, 8.057], [7.875, 7.877, 9.61], [9.948, 3.889, 5.224], [11.556, 11.856, 13.785], [13.009, 1.43, 13.283], [6.65, 9.81, 8.359], [11.283, 8.335, 8.332], [7.569, 9.796, 0.678], [8.185, 13.398, 0.162], [7.796, 1.447, 12.523], [10.79, 2.011, 0.137], [5.662, 12.127, 11.834], [2.402, 1.119, 12.128], [11.077, 9.895, 1.421], [9.672, 3.647, 1.661], [4.665, 12.623, 0.191], [1.544, 4.032, 4.888], [2.872, 8.263, 6.365], [13.364, 9.053, 1.999], [3.232, 12.447, 4.669], [12.934, 6.711, 1.402], [12.239, 4.022, 6.575], [6.049, 0.595, 11.044]], "Se": [[8.053, 5.44, 6.364], [4.889, 4.72, 8.287], [1.225, 13.111, 1.646], [3.073, 9.655, 4.273], [9.856, 2.329, 11.847], [4.745, 7.17, 1.737], [11.111, 11.77, 6.685], [8.18, 3.712, 9.418], [0.598, 4.282, 11.127], [11.938, 5.683, 13.338], [6.97, 6.964, 11.625], [6.904, 8.855, 4.386], [13.221, 2.519, 4.492], [1.19, 4.248, 7.408], [9.671, 8.427, 6.534], [9.485, 8.384, 0.44], [8.222, 11.634, 8.995], [3.019, 10.06, 9.401], [0.005, 11.354, 4.208], [5.518, 12.472, 5.518], [6.446, 3.224, 3.682], [1.105, 9.856, 12.633], [3.96, 10.562, 1.156], [1.331, 6.085, 0.807], [0.405, 2.846, 0.828], [3.231, 2.216, 5.251], [2.42, 12.378, 7.06], [8.052, 4.889, 0.413], [10.047, 8.761, 10.546], [3.267, 7.022, 11.652], [4.92, 4.099, 12.547], [2.578, 12.995, 10.807], [3.486, 2.155, 1.813], [0.344, 7.556, 9.749], [5.578, 0.792, 8.619], [4.217, 6.492, 5.194], [8.558, 0.78, 6.5]], "Si": [[8.654, 2.552, 3.581], [4.795, 8.168, 3.804], [6.307, 13.625, 1.615], [12.878, 9.234, 4.368], [6.652, 3.167, 13.756], [1.963, 8.685, 10.828], [1.242, 0.415, 7.342], [5.368, 8.91, 0.387], [0.35, 2.012, 11.346], [4.187, 2.637, 8.997], [7.774, 11.394, 12.746], [0.126, 4.676, 13.372], [8.794, 5.754, 8.606], [6.81, 12.672, 3.667], [8.609, 0.282, 4.282], [4.306, 2.269, 11.334], [13.212, 0.819, 5.999], [6.831, 3.767, 7.536], [13.649, 13.006, 13.719], [10.831, 9.95, 5.297], [7.606, 10.552, 2.985], [12.25, 12.801, 4.988], [5.772, 2.03, 1.773], [2.479, 2.37, 7.391], [10.476, 13.06, 3.45], [9.894, 10.798, 3.32], [9.261, 11.004, 10.899], [0.821, 11.972, 11.872], [5.148, 8.302, 11.981], [2.87, 0.359, 0.492]], "Te": [[12.928, 12.063, 9.999], [11.67, 1.611, 7.954], [0.099, 7.515, 5.912], [10.775, 5.497, 3.163], [11.268, 5.749, 8.952]]}}, "structure_relaxed_by_dft": {"cubic_cell_side_angstrom": 13.876, "positions_angstrom": {"Ge": [[13.754, 0.672, 9.351], [5.202, 10.181, 10.45], [6.283, 1.628, 6.27], [10.415, 13.644, 1.15], [10.82, 12.741, 11.563], [13.691, 9.305, 8.008], [7.853, 7.886, 9.61], [9.888, 3.868, 5.314], [11.577, 11.871, 13.789], [13.038, 1.425, 13.306], [6.656, 9.848, 8.387], [11.304, 8.375, 8.329], [7.555, 9.778, 0.669], [8.209, 13.386, 0.171], [7.84, 1.434, 12.539], [10.849, 2.014, 0.24], [5.673, 12.14, 11.884], [2.392, 1.144, 12.178], [11.089, 9.908, 1.401], [9.708, 3.669, 1.756], [4.646, 12.657, 0.203], [1.497, 4.027, 4.821], [2.872, 8.192, 6.395], [13.38, 9.078, 1.981], [3.29, 12.631, 4.703], [12.976, 6.729, 1.319], [12.2, 4.021, 6.618], [6.077, 0.578, 11.047]], "Se": [[8.034, 5.419, 6.387], [4.949, 4.693, 8.356], [1.202, 13.153, 1.669], [3.103, 9.69, 4.368], [9.934, 2.367, 11.936], [4.597, 7.226, 1.732], [11.07, 11.747, 6.683], [8.235, 3.672, 9.44], [0.575, 4.263, 11.043], [11.888, 5.611, 13.359], [6.987, 7.014, 11.686], [6.94, 8.797, 4.306], [13.098, 2.505, 4.487], [1.224, 4.352, 7.34], [9.687, 8.403, 6.511], [9.516, 8.391, 0.409], [8.282, 11.638, 8.986], [3.049, 10.065, 9.355], [0.061, 11.387, 4.312], [5.585, 12.43, 5.53], [6.439, 3.224, 3.709], [1.119, 9.856, 12.599], [3.918, 10.591, 1.159], [1.33, 6.192, 0.58], [0.472, 2.902, 0.781], [3.231, 2.247, 5.258], [2.485, 12.52, 7.083], [8.104, 4.878, 0.433], [10.026, 8.749, 10.558], [3.295, 7.021, 11.564], [4.983, 4.111, 12.556], [2.605, 13.024, 10.813], [3.519, 2.173, 1.807], [0.366, 7.549, 9.677], [5.5, 0.745, 8.64], [4.279, 6.491, 5.21], [8.586, 0.707, 6.514]], "Si": [[8.644, 2.534, 3.622], [4.773, 8.194, 3.81], [6.315, 13.638, 1.627], [12.906, 9.281, 4.355], [6.696, 3.158, 13.772], [1.97, 8.695, 10.781], [1.202, 0.482, 7.352], [5.325, 8.932, 0.393], [0.334, 2.004, 11.332], [4.161, 2.629, 9.037], [7.786, 11.382, 12.764], [0.112, 4.682, 13.29], [8.788, 5.734, 8.642], [6.849, 12.667, 3.652], [8.631, 0.259, 4.283], [4.338, 2.255, 11.377], [13.152, 0.828, 6.016], [6.86, 3.678, 7.562], [13.687, 12.996, 13.721], [10.825, 9.934, 5.269], [7.617, 10.546, 2.966], [12.244, 12.789, 5.017], [5.808, 2.034, 1.785], [2.451, 2.425, 7.402], [10.492, 13.04, 3.464], [9.899, 10.777, 3.298], [9.28, 10.997, 10.92], [0.853, 11.987, 11.857], [5.141, 8.324, 12.005], [2.865, 0.376, 0.514]], "Te": [[12.936, 12.074, 10.013], [11.613, 1.587, 8.002], [0.052, 7.524, 5.887], [10.749, 5.523, 3.293], [11.265, 5.787, 9.008]]}}, "run_times": ["melt and quench on a learned NEP in LAMMPS, and an anneal on PET-MAD-S 1.6, 6 runs (100 atoms): 1,369 to 1,398 s each on 4 vCPUs (AMD EPYC).", "r²SCAN+rVV10 relaxation in VASP, 6 runs (100 atoms): 238 to 586 s each on 16 vCPUs (AMD EPYC, Intel Xeon).", "r²SCAN response to a field in VASP, 4 runs (100 atoms): 908 to 4,188 s each on 16 vCPUs (AMD EPYC, Intel Xeon).", "r²SCAN+rVV10 force constants in VASP, 4 runs (100 atoms): 359 to 455 s each on 16 vCPUs (AMD EPYC, Intel Xeon).", "r²SCAN+rVV10 elastic constants in VASP, 6 runs (100 atoms): 606 to 1,511 s each on 16 vCPUs (AMD EPYC, Intel Xeon).", "HSE06 levels in VASP, 4 runs (100 atoms): 94 to 314 s each on 16 vCPUs (AMD EPYC, Intel Xeon).", "r²SCAN optical spectrum in VASP, 4 runs (100 atoms): 485 to 701 s each on 16 vCPUs (AMD EPYC)."]}